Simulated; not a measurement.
{"fragment": "SiF3", "formula": "SiF3", "face": "HfSi(210)", "about": "Part of a network of reactions for the thermal atomic layer deposition of HfSi on itself. The slab was cut from the crystal at rev-vdW-DF2's lattice (a = 6.878, b = 3.778, c = 5.234 Å), and is 6.0 Å thick, with its lowest 42% of atoms held and Si outermost. In rev-vdW-DF2 it had the lowest surface energy of 39 endings of 9 low-index faces that aren't polar, each in its smallest cell, at chemical potentials midway between those of the film's equilibria with its two neighbouring solids. In rev-vdW-DF2's tests of this slab with Cl, CO and an adatom, a finer k-mesh than the energies' moved an energy of adsorption by up to 0.004 eV (0.2%), a wider cell (where the site was the same) by 0.009 eV (0.5%), and more held layers by 0.07 eV (4.1%), where the percentages are of those energies' mean size.", "method": "Plane-wave PAW DFT. rev-vdW-DF2 made the structures and vibrations, from starts that learned potentials proposed, and r²SCAN+rVV10, optB88-vdW and RPBE are single points on those structures. optB88-vdW is close kin to rev-vdW-DF2, so their agreement shows little, and RPBE has no dispersion, so it binds large fragments too weakly. A star marks what is adsorbed. Each fragment is alone in its cell on a clean face, where a film that grows is crowded and rough. Energies are electronic, with no zero-point energy unless they say so. The slab is Hf24Si24, with its lowest 20 atoms held, in a cell of 1.07 nm² by 22.5 Å, with a dipole correction. Its k-mesh is 2×2 shifted for structures and 3×3 for energies, which are extrapolated from a Gaussian smearing of 0.2 eV. Each energy had a search for lower electronic states. rev-vdW-DF2's also tested for a magnet, and the other methods have spin only where it found one. Free molecules and solids were relaxed in rev-vdW-DF2 too, in cells and meshes of their own, and each method has one cutoff for them and the slab. Atoms count as bonded within 1.22 times the sum of their covalent radii plus 0.1 Å, and hollows of different stacking aren't told apart. Wavenumbers are with the slab held still, so by the reduced mass the stretch of a bond to one of its atoms is too low, by up to about half where that atom is much the lighter.", "search": "The learned potential PET-MAD relaxed 112 starts, which were made by docking it at random sites. It then tried 64 changes to the lowest. Another learned potential relaxed 144 more starts. DFT relaxed 4 of the proposed structures.", "known_errors": ["Against 9 binding energies of H, O and small molecules on Ru, Rh and Ir, derived from measurements, the mean absolute error was 0.33 eV (29% of the mean size) in rev-vdW-DF2, 0.49 (43%) in r²SCAN+rVV10, 0.33 (29%) in optB88-vdW and 0.29 (25%) in RPBE. In rev-vdW-DF2, all of them were too strong. RPBE's error is mostly that of NH₃ and two alkanes, which it binds too weakly or not at all. In rev-vdW-DF2, 7 differences between them of over 0.2 eV (0.61 on average) were 25% off, and 100% had the right sign. So rev-vdW-DF2 missed our pass mark (0.2 eV and 25%, with differences under 50% off and 85% right in sign). Trends between faces are barely tested. No measured case had a halogen, a precursor or a large ligand, or was on Mo or a compound.", "A random 75 early fragments were searched again, about three times as hard and from another seed. In rev-vdW-DF2 that found a state over 0.1 eV lower (3% of a mean formation energy) in 6 of them, by at most 0.8 eV. The larger ones among them had had about 50 to 65 starts on PET-MAD, where later ones have 112."], "first_starts_that_became_something_else_on_PET-MAD": {"SiF2* + F*": 9}, "formation_energy_eV": {"reaction": "3 HF(g) + SiH4(g) → SiF3* + 3.5 H2(g)", "rev-vdW-DF2": -4.77, "r²SCAN+rVV10": -5.02, "optB88-vdW": -4.96, "RPBE": -3.72, "range": "1.30 eV, 28% of their mean size (0.25 eV without RPBE)", "signs": "agree"}, "in_rev-vdW-DF2": {"bonded": "F to 1 Hf (×2); Si to 2 Hf", "bonds_to_the_slab_Å": {"F1–Hf(s)": [2.48], "Si2–Hf(s)": [2.62, 3.28], "F4–Hf(s)": [2.35]}, "own_bonds_Å": {"F1–Si2": 1.71, "Si2–F3": 1.61, "Si2–F4": 1.74}, "bader_charge_e": -0.79, "bader_charges_e": {"F1": -0.88, "Si2": 1.8, "F3": -0.85, "F4": -0.87}, "work_function_eV": {"clean": 4.4, "with_it": 4.95}, "d_band_centre_of_the_bonded_atoms_when_clean_eV": 1.4, "largest_move_of_a_slab_atom_Å": 0.22, "wavenumbers_cm-1": "61 90 124 135 185 202 249 307 398 538 594 838", "poses_and_their_eV_above_it_on_the_structures_mesh": [["F to 1 Hf (×2); Si to 2 Hf", 0.0], ["F to 1 Hf; Si to 2 Hf", 0.0], ["F to 1 Hf; Si to 2 Hf", 0.14]], "structure_Å": "F1 0.00 0.00 1.86; Si2 0.27 1.66 1.57; F3 0.86 2.07 3.01; F4 -1.32 2.33 1.79; Hf(s) 0.47 -1.16 -0.28; Hf(s) 1.13 2.06 -0.87; Hf(s) -1.86 3.37 -0.25"}, "run_times": ["a search for a fragment's poses with the learned potential PET-MAD (52 atoms): 258 s on 16 vCPUs (AMD EPYC).", "relaxations with a learned potential, and not DFT (52 atoms): 13 s on one shared H100.", "rev-vdW-DF2 relaxation of a slab, 5 runs (48 to 52 atoms): 53 to 165 s each on 16 vCPUs (AMD EPYC, Intel Xeon).", "rev-vdW-DF2 single point on a slab, with a search for lower electronic states, 4 runs (48 to 52 atoms): 25 to 340 s each on 16 vCPUs (AMD EPYC, Intel Xeon).", "r²SCAN+rVV10 single point on a slab, with a search for lower electronic states, 2 runs (48 to 52 atoms): 90 to 214 s each on 16 vCPUs (AMD EPYC, Intel Xeon).", "optB88-vdW single point on a slab, with a search for lower electronic states, 2 runs (48 to 52 atoms): 50 to 74 s each on 16 vCPUs (AMD EPYC, Intel Xeon).", "RPBE single point on a slab, with a search for lower electronic states, 2 runs (48 to 52 atoms): 24 to 26 s each on 16 vCPUs (AMD EPYC).", "rev-vdW-DF2 force constants of an adsorbate by finite differences in the DFT code (52 atoms): 557 s on 16 vCPUs (Intel Xeon)."]}